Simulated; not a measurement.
{"formula": "SnBS3", "space_group": "P2_1/c", "property": "dielectric response", "method": {"name": "r²SCAN perturbation theory for the field, and r²SCAN+rVV10 finite displacements for the vibrations, at 0 K", "program": "dft", "known_error": "In our tests against measurements, in r²SCAN, electronic permittivities of main-group and closed-shell compounds were typically 4% too high (65 crystals), and static ones under 20 were 4% off (85, mostly measured at room temperature)."}, "notes": ["The indices and the reflectance, at normal incidence, hold well below the gap and above the vibrations, and the polarisability is by Clausius and Mossotti's relation. A single permittivity is a mean over directions, and the single index and the reflectance follow from the mean electronic permittivity. The principal indices are listed lowest first, and the birefringence is their spread.", "Tensors have x along a and y in the plane of a and b, and a Born tensor is that of the atom at its site's listed position, with a row for each direction of the field. An element's sites are numbered in the structure's order.", "The listed frequencies are harmonic, at Γ and transverse, with each degenerate set given once. Stability away from Γ wasn't calculated.", "The values leave out spin–orbit coupling.", "The remaining notes are on the crystal's structure and ground state.", "The gap in r²SCAN+rVV10 is typically 20 to 30% too narrow, by our tests."], "structure": {"cell": {"a": 7.852, "b": 6.329, "c": 10.783, "beta": 128.55}, "sites": [["Sn", "4e", 0.1361, 0.2428, 0.2015], ["B", "4e", 0.41, 0.6543, 0.4139], ["S", "4e", 0.1252, 0.6773, 0.219], ["S", "4e", 0.4109, 0.0982, 0.5186], ["S", "4e", 0.4252, 0.5637, 0.5926]], "relaxed_in": "r²SCAN+rVV10", "starting_structure": "a calculated one from the Alexandria database"}, "values": {"static_permittivity": 18.6, "electronic_permittivity": 7.18, "ionic_permittivity": 11.5, "refractive_index": 2.68, "principal_refractive_indices": [2.409, 2.728, 2.879], "birefringence": 0.47, "reflectance_below_the_gap": 0.208, "electronic_polarisability_Å3_per_formula_unit": 16.8, "static_permittivity_tensor": [[17.9, 0, 4.6], [0, 25.2, 0], [4.6, 0, 12.8]], "electronic_permittivity_tensor": [[6.73, 0, 0.81], [0, 8.29, 0], [0.81, 0, 6.51]], "born_charges_e": [{"site": "Sn", "mean": 3.2, "tensor": [[3.3, 0.14, 0.4], [0.95, 3.59, -0.23], [0.53, 0.05, 2.72]]}, {"site": "B", "mean": 1.42, "tensor": [[0.8, -0.02, 0.9], [0.33, 1.58, 0.1], [0.49, 0.12, 1.89]]}, {"site": "S1", "mean": -2.21, "tensor": [[-2.19, 0.57, -0.24], [0.63, -2.83, -0.41], [-0.72, -0.01, -1.6]]}, {"site": "S2", "mean": -0.8, "tensor": [[-0.41, -0.28, -0.39], [-0.6, -0.61, 0.39], [-0.07, 0.09, -1.37]]}, {"site": "S3", "mean": -1.63, "tensor": [[-1.5, -0.14, -0.68], [-0.32, -1.73, -0.12], [-0.23, -0.03, -1.65]]}], "infrared_active_frequencies_cm-1": [47, 47, 72, 82, 86, 90, 103, 115, 120, 152, 160, 205, 209, 238, 249, 261, 270, 304, 306, 386, 391, 621, 621, 683, 684, 697, 705], "permittivity_that_each_adds": [0.19, 0.86, 1.94, 2.25, 0.64, 1.7, 1.1, 0.05, 0.8, 0.26, 0.53, 0.19, 0.23, 0.1, 0.01, 0.04, 0.11, 0.05, 0.03, 0.0, 0.0, 0.02, 0.11, 0.05, 0.01, 0.17, 0.01], "other_optical_frequencies_cm-1": [41, 49, 67, 77, 83, 94, 144, 145, 167, 171, 178, 189, 216, 225, 260, 287, 304, 312, 331, 333, 413, 414, 482, 484, 597, 598, 671, 671, 735, 739], "highest_polar_longitudinal_frequency_cm-1": 724}, "ground_state": {"method": "r²SCAN+rVV10", "program": "dft", "energy_above_hull_meV_per_atom": 114, "magnetic_order": "none"}, "notes_on_the_results": {"notes": ["Light that passes straight through the layers has indices of 2.728 and 2.879, which differ by 0.152.", "For a field straight across the layers the static permittivity is 10.6. Of the 11.5 that the ions add to the mean permittivity, 2.25 comes from the vibration at 82 cm⁻¹ (kinetic energy 48% S and 46% Sn), 1.94 from that at 72 cm⁻¹ (78% Sn and 21% S) and 1.70 from that at 90 cm⁻¹ (49% Sn and 45% S). The lowest vibration that adds 0.1 or more is at 47 cm⁻¹ (51% S and 43% Sn), and adds 0.19. The polar vibrations' mean frequency, weighted by what each adds and taken over inverse squares, is 83 cm⁻¹.", "The lowest optical vibration's kinetic energy is 75% Sn and 25% S, and the highest one's 89% B and 11% S.", "The structure's symmetry forbids piezoelectricity."]}, "run_times": {"this_property": ["r²SCAN+rVV10 finite-difference Γ-point phonons with their ground state (20 atoms, 48 k-points): 4.1 min on 16 vCPUs (Intel Xeon).", "r²SCAN DFPT permittivity and Born charges with their ground state (20 atoms, 48 k-points, further k-points of its own for the field's response): 49 s on 16 vCPUs (Intel Xeon).", "Together these used 79 vCPU-minutes."]}}